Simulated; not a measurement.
{"formula": "CdSiP2", "space_group": "I-42d", "property": "an insulator's optical gap, which is its quasiparticle gap less the exciton's binding", "method": {"name": "G₀W₀ with the Wannier–Mott model, starting from the crystal as relaxed in r²SCAN", "program": "dft", "as_run": ["Optical gap by G₀W₀, with the Wannier–Mott model in place of the Bethe–Salpeter equation, in the DFT code, from r²SCAN's states on its structure from r²SCAN. Spin–orbit coupling, phonons and the ions' screening are left out."], "by_quantity": ["optical gap: G₀W₀ and the Wannier–Mott model, for the lowest exciton, which may be dark or indirect; with the binding by the Wannier–Mott model"], "in_general": "The lowest singlet exciton's binding energy is taken off G₀W₀'s gap from r²SCAN, which copper can make 1 eV too low. Spin–orbit coupling, phonons and the ions' screening are left out. The result missed 45 measured optical gaps above 3 eV by 0.4 eV on average, against HSE06's 0.8. It was 0.3 eV too high in d⁰ and f⁰ oxides under 5 eV, probably partly because our basis is incomplete, and averaged 0.3 too low above 5 eV. The DFT code calculates the quasiparticle levels and solves the equation. Our own scripts extrapolate both in k-points and basis, subtract the binding from the gap, and use the Wannier–Mott formula for an exciton that is too wide.", "caveats": ["Those differ slightly, which adds to the error of any difference between the runs, and can by itself fail a check.", "No parameter was fitted to measurement, but r²SCAN is G₀W₀'s usual start here because it came nearest to measured gaps in tests, which may have included this crystal."]}, "notes": ["Optical gap by G₀W₀, with the Wannier–Mott model in place of the Bethe–Salpeter equation, in the DFT code, from r²SCAN's states on its structure from r²SCAN. Spin–orbit coupling, phonons and the ions' screening are left out."], "structure": {"cell": {"a": 5.694, "c": 10.482}, "sites": [["Cd", "4a", 0, 0, 0], ["Si", "4b", 0, 0, 0.5], ["P", "8d", 0.2962, 0.25, 0.125]], "relaxed_in": "r²SCAN", "starting_structure": "a calculated one from the Open Quantum Materials Database"}, "values": {"optical_gap_by_G₀W₀_and_the_Wannier–Mott_model_in_eV": "2.1 (with the binding by the Wannier–Mott model)", "energy_of_the_lowest_direct_exciton_by_G₀W₀_and_the_Wannier–Mott_model_in_eV": 2.1, "excess_of_the_least_direct_gap_over_the_band_gap_by_G₀W₀_before_the_exciton_in_eV": 0, "binding_energy_of_the_exciton_that_the_optical_gap_counts_in_eV": "0.02 (by the Wannier–Mott model)", "band_gap_by_G₀W₀_before_the_exciton_in_eV": 2.12, "is_found_to_have_a_dark_or_weak_lowest_exciton_with_no_bright_line_within_0.4_eV_(counted_as_no_if_its_brightness_isn't_calculated)": false}, "notes_on_the_results": {"notes": ["Band gap by G₀W₀: 2.12 eV, direct, at Γ.", "The bands' curvature at r²SCAN's least direct gap suggests an exciton with a radius of 32 Å, too wide for the equation's k-meshes, so the equation wasn't tried. The Wannier–Mott model stands in, with r²SCAN's masses and an electronic permittivity of 9.62 by perturbation theory. It gives a binding energy of 0.02 eV. The exciton's brightness isn't calculated.", "Optical gap: 2.10 eV, with a numerical error of about 0.06 eV."], "on_the_method": {"caveats": ["The bands' curvature at r²SCAN's least direct gap suggests an exciton with a radius of 32 Å, too wide for the equation's k-meshes, so the equation wasn't tried. The Wannier–Mott model stands in, with r²SCAN's masses and an electronic permittivity of 9.62 by perturbation theory. It gives a binding energy of 0.02 eV."], "uncertainty_of_the_calculation": {"optical gap": "0.06 eV"}}}, "run_times": {"this_calculation": ["G₀W₀@r²SCAN quasiparticle energies with their ground state, 4 runs (8 atoms, 420 bands, 100 eV screening cutoff): from 5 s (4 k-points) to 32 s (4×4×4 k-mesh) on 4 vCPUs (AMD EPYC), summing to 63 s.", "G₀W₀@r²SCAN quasiparticle energies with their ground state, 3 runs (8 atoms, 4 k-points): from 22 s (449 bands, 105 eV screening cutoff) to 4.0 min (1,652 bands, 260 eV screening cutoff) on 4 vCPUs (AMD EPYC), summing to 5.4 min.", "r²SCAN single point with band energies, 3 runs (8 atoms): from 5 s (75 k-points, bands at 5 k-points) to 13 s (245 k-points, bands at 53 k-points) on 4 vCPUs (Intel Xeon), summing to 24 s.", "r²SCAN DFPT permittivity and Born charges with their ground state (8 atoms, 147 k-points, 256-point k-mesh for the field's response in a reduced basis, 2,400-point k-mesh for the sum of the electric susceptibility): 87 s on 16 vCPUs (AMD EPYC).", "Together these used 50 vCPU-minutes."]}}